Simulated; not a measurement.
{"formula": "Y8NiAu2", "space_group": "C2/m", "property": "magnetic moments under pressure", "method": {"name": "r²SCAN, from cells of slightly less and more volume with the shape and atoms relaxed, at 0 K", "program": "dft", "known_error": "In our tests of r²SCAN on three strongly magnetic metals, the net moment's fall with pressure was within 12% of the measured one in two of them, but three times too small in YFe₂, and in 29 crystals whose d ln m/d ln V was 1 or more, another meta-GGA found no magnetic order in half, and typically differed by a factor of two in the rest."}, "notes": ["The values leave out spin–orbit coupling.", "The remaining notes are on the crystal's structure and ground state.", "r²SCAN can give a metal moments that are too large, or that the real one lacks, and can choose the wrong order."], "values": {"log_moment_slope_with_log_volume": -0.01, "hydrostatic_bulk_modulus_GPa": 55.7}, "structure": {"cell": {"a": 17.559, "b": 5.119, "c": 6.799, "beta": 105.88}, "sites": [["Y", "4i", 0.089, 0, 0.438], ["Y", "4i", 0.1615, 0, 0.9683], ["Y", "4i", 0.297, 0, 0.6833], ["Y", "4i", 0.4689, 0, 0.2096], ["Ni", "2a", 0, 0, 0], ["Au", "4i", 0.3126, 0, 0.2757]], "relaxed_in": "r²SCAN", "starting_structure": "a guess, made by putting other elements into a known structure and scaling its cell"}, "ground_state": {"method": "r²SCAN", "program": "dft", "energy_above_hull_meV_per_atom": 62, "magnetic_order": "antiferromagnetic"}, "notes_on_the_results": {"notes": ["With 2% less and more volume (steps of 0.02 in ln V), and the shape and atoms relaxed, in the same magnetic order, the pressure changes by +1.16 and −1.07 GPa, which is a bulk modulus of 55.7 GPa. Each 1% of volume changes a by 0.35%, b by 0.28% and c by 0.28%, and the angles too.", "The integral of the spin density's size, which is 0.24 μB per atom, changes by −0.15% when squeezed and by −0.19% when stretched, so d ln m/d ln V is −0.01."]}, "run_times": {"this_property": ["r²SCAN relaxation in a fixed cell, 9 runs (22 atoms, 168 k-points, spin-polarised): from 2.3 min to 3.7 min (both of those: 3 steps) on 16 vCPUs (Intel Xeon), summing to 29 min."]}}